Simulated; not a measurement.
{"formula": "SrPb2Br6·5H2O", "space_group": "C2/c", "property": "a calculation that gave no result", "of": {"calculation": "Bader's analysis"}, "method": {"name": "Bader's analysis, for the crystal as relaxed in r²SCAN", "program": "dft"}, "notes": ["The remaining notes are on the crystal's structure and ground state.", "The gap in r²SCAN is typically 20 to 30% too narrow, by our tests.", "With spin–orbit coupling a gap in r²SCAN is usually too narrow, so it needn't be nearer the real one than the gap without."], "structure": {"cell": {"a": 15.309, "b": 12.35, "c": 9.315, "beta": 114.67}, "sites": [["Sr", "4e", 0, 0.0128, 0.25], ["Pb", "8f", 0.1425, 0.4127, 0.9718], ["O", "4e", 0, 0.2169, 0.25], ["O", "8f", 0.0705, 0.0891, 0.5597], ["O", "8f", 0.1743, 0.076, 0.3112], ["H", "8f", 0.0548, 0.2644, 0.2731], ["H", "8f", 0.0524, 0.1652, 0.5491], ["H", "8f", 0.1405, 0.0915, 0.6128], ["H", "8f", 0.1796, 0.1123, 0.2222], ["H", "8f", 0.2095, 0.1215, 0.402], ["Br", "8f", 0.0668, 0.3712, 0.6077], ["Br", "8f", 0.1469, 0.1657, 0.9664], ["Br", "8f", 0.1935, 0.3688, 0.3166]], "relaxed_in": "r²SCAN", "starting_structure": "a calculated one from the Materials Project"}, "ground_state": {"method": "r²SCAN", "program": "dft", "energy_above_hull_meV_per_atom": 0, "magnetic_order": "none"}, "notes_on_the_results": {"notes": ["The DFT code has no result, since this run didn't finish."]}, "run_times": {"this_calculation": ["r²SCAN single point with Bader charges, stopped by an error, 3 runs (48 atoms, 48 k-points): 16 to 17 min each on 16 vCPUs (AMD EPYC), summing to 50 min."]}}